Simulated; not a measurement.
{"step": "CH3C(CH3)OH* → CH3C(CH3)O* + H*", "face": "Co(0001)", "about": "Part of a network of reactions for the thermal atomic layer deposition of Co on itself. The slab was cut from the crystal at rev-vdW-DF2's lattice (a = 2.478, c = 4.003 Å), and is 6.0 Å thick, with its lowest 50% of atoms held. It's a magnet in rev-vdW-DF2, with up to 1.7 μB on an atom, and the learned potentials that proposed its structures take no spin. In rev-vdW-DF2's tests of this slab with Cl, CO and an adatom, a finer k-mesh than the energies' moved an energy of adsorption by up to 0.02 eV (1.2%), a wider cell (where the site was the same) by 0.01 eV (0.7%), and more held layers by 0.02 eV (0.9%), where the percentages are of those energies' mean size. r²SCAN+rVV10 makes the clean slab a stronger magnet than rev-vdW-DF2 does (1.80 μB an atom against 1.67), and can stand apart on it: counted from CH₄ and H₂, it puts a C atom 0.67 eV higher, against at most 0.13 on the pure metals without spin.", "method": "Plane-wave PAW DFT in our DFT code. rev-vdW-DF2 made the structures and vibrations, from starts that learned potentials proposed, and r²SCAN+rVV10, optB88-vdW and RPBE are single points on those structures. optB88-vdW is close kin to rev-vdW-DF2, so their agreement shows little, and RPBE has no dispersion, so it binds large fragments too weakly. A star marks what is adsorbed. Each fragment is alone in its cell on a clean face, where a film that grows is crowded and rough. Energies are electronic, with no zero-point energy unless they say so. The slab is Co64, with its lowest 32 atoms held, in a cell of 0.85 nm² by 22.5 Å, with a dipole correction. Its k-mesh is 2×2 shifted for structures and 3×3 shifted for energies, which are extrapolated from a Gaussian smearing of 0.2 eV. Each energy had a search for lower electronic states. rev-vdW-DF2's also tested for a magnet, and the other methods have spin only where it found one. Wavenumbers are with the slab held still, so by the reduced mass the stretch of a bond to one of its atoms is too low, by up to about half where that atom is much the lighter. Reactants and products are each at their lowest found, and apart, from runs that aren't among those timed here. Atoms count as bonded within 1.22 times the sum of their covalent radii plus 0.1 Å, and hollows of different stacking aren't told apart.", "search": "The learned potential PET-MAD began 18 scans and 40 guesses with the bonds half made, and refined the lowest, which it also tried at 24 other places. Another learned potential climbed from 32 copies of the lowest tops. DFT tried 3 of the lowest paths, and a lower one may exist. Moves between sites and conformers are taken to be faster than the step. One calculator jumped between all these structures, which is the likely cause of any warning on its trajectory's energy.", "known_errors": ["Against 15 barriers of small molecules on Ru, Rh, Ir and NiAl, derived from measurements (three are those of functionals that match molecular beams, one of them RPBE), the mean absolute error was 0.41 eV (46% of the mean size) in rev-vdW-DF2, 0.50 (55%) in r²SCAN+rVV10, 0.35 (39%) in optB88-vdW and 0.16 (18%) in RPBE. On average rev-vdW-DF2 put the 7 from the gas 0.56 eV (77%) too low, the 5 splittings on the surface 0.29 eV (31%) too low and the 3 recombinations 0.28 eV (22%) too high. In rev-vdW-DF2, 29 differences between them of over 0.2 eV (0.87 on average) were 58% off, and 86% had the right sign. So rev-vdW-DF2 missed our pass mark (0.2 eV and 25%, with differences under 50% off and 85% right in sign). RPBE met it. Trends between faces are barely tested. No measured case had a halogen, a precursor or a large ligand, or was on Mo or a silicide.", "A random 162 steps were searched again on PET-MAD alone, about three times as hard and from another seed. In rev-vdW-DF2 its top was over 0.1 eV lower (about 14% of a typical barrier) in 24, and that much higher in 11. Only 10 of the lower ones were converged saddles that lead to the products, and those were at most 0.5 eV lower.", "As a test of the program alone, VASP made r²SCAN+rVV10 single points on the same structures for 1099 steps of smaller fragments without spin. Its barriers differed from our DFT code's by a mean 0.004 eV (0.6% of their mean size), and by at most 0.03."], "outcome": "The top is a saddle that was converged on DFT's forces, with a negative curvature along its mode. DFT relaxations from its two sides gave the structures before and after it. Those could stop at 0.05 eV/Å, so either may be a shelf and no true minimum.", "top_above_the_reactants_eV": {"rev-vdW-DF2": 0.69, "r²SCAN+rVV10": 0.8, "optB88-vdW": 0.74, "RPBE": 0.77, "range": "0.11 eV, 15% of their mean size (0.11 eV without RPBE)"}, "reaction_energy_eV": {"rev-vdW-DF2": -0.82, "r²SCAN+rVV10": -1.1, "optB88-vdW": -0.78, "RPBE": -0.7, "range": "0.40 eV, 47% of their mean size (0.32 eV without RPBE)", "signs": "agree"}, "rates": {"about": "By transition-state theory, at kT/h over the highest in free energy of the top and the two sides, with no tunnelling, diffusion or count of equivalent paths. Where two fragments meet, a constant is per site, and is to be multiplied by both coverages. The adsorbate's atoms vibrate harmonically on a rigid slab, with imaginary modes and those under 50 cm⁻¹ raised to that, which understates the entropy of what is loosely bound.", "°C": [200, 300, 400], "forward": {"rev-vdW-DF2_zero_point_change_to_the_top_eV": -0.21, "rev-vdW-DF2_prefactor_over_the_top_at_300_°C_per_s": "7.7e+12", "log10_rate_constant_per_s": {"rev-vdW-DF2": [7.7, 8.7, 9.3], "r²SCAN+rVV10": [6.6, 7.7, 8.6], "optB88-vdW": [7.2, 8.2, 9.0], "RPBE": [6.9, 8.0, 8.8], "range": [1.1, 1.0, 0.7], "range_without_RPBE": [1.1, 1.0, 0.7]}}, "backward": {"rev-vdW-DF2_zero_point_change_to_the_top_eV": -0.08, "rev-vdW-DF2_prefactor_over_the_top_at_300_°C_per_s": "1.4e+13", "log10_rate_constant_per_s": {"rev-vdW-DF2": [-2.1, 0.6, 2.6], "r²SCAN+rVV10": [-6.2, -2.8, -0.4], "optB88-vdW": [-2.2, 0.6, 2.5], "RPBE": [-1.7, 1.0, 2.8], "range": [4.5, 3.8, 3.2], "range_without_RPBE": [4.1, 3.4, 3.0]}}}, "in_rev-vdW-DF2": {"apart": {"CH3C(CH3)OH*": "C to 1 Co; O to 1 Co", "CH3C(CH3)O*": "C to 1 Co; O to 3 Co", "H*": "H to 3 Co"}, "along_the_path": {"before": {"eV_against_the_top_on_the_structures_mesh": -0.7, "parting_O10–H11_Å": 0.98, "bonded": "C to 1 Co; O to 1 Co"}, "top": {"eV_against_the_top_on_the_structures_mesh": 0.0, "parting_O10–H11_Å": 1.39, "bonded": "C to 1 Co; O to 1 Co"}, "after": {"eV_against_the_top_on_the_structures_mesh": -1.31, "parting_O10–H11_Å": 2.77, "bonded": "C to 1 Co; O to 3 Co; H to 3 Co"}}, "at_the_top": {"bonds_to_the_slab_Å": {"C5–Co(s)": [2.07], "O10–Co(s)": [1.99]}, "own_bonds_Å": {"C1–C5": 1.52, "C5–C6": 1.52, "C5–O10": 1.4}, "bader_charge_e": -0.45, "bader_charges_e": {"C1": 0.01, "C5": 0.35, "C6": 0.01, "O10": -0.95}, "work_function_eV": {"clean": 5.21, "with_it": 4.69}, "d_band_centre_of_the_bonded_atoms_when_clean_eV": -1.39, "moment_of_the_cell_μB": {"clean": 106.89, "with_it": 105.68}, "largest_move_of_a_slab_atom_Å": 0.14, "wavenumbers_cm-1": "1239i 70 107 117 187 198 245 271 314 383 441 525 733 789 895 912 928 945 1027 1131 1135 1331 1344 1374 1405 1412 1423 2823 2883 2904 2951 3000 3008", "structure_Å": "C1 0.00 0.00 2.87; H2 0.40 -1.02 2.89; H3 0.77 0.67 2.45; H4 -0.20 0.32 3.91; C5 -1.30 0.07 2.08; C6 -2.39 -0.77 2.73; H7 -2.56 -0.42 3.76; H8 -2.12 -1.84 2.76; H9 -3.37 -0.68 2.20; O10 -1.77 1.39 1.99; H11 -0.93 2.20 1.22; Co(s) -0.97 -0.55 0.14; Co(s) -2.22 1.57 0.06"}}, "run_times": ["a search for a fragment's poses with the learned potential PET-MAD (75 atoms): 425 s on 16 vCPUs (AMD EPYC).", "a search for a step's saddles with the learned potential PET-MAD (75 atoms): 1,206 s on 16 vCPUs (Intel Xeon).", "rev-vdW-DF2 search for a saddle and its ends in our DFT code, with the learned potential PET-MAD choosing the steps, 2 runs (75 atoms): 1,039 to 1,440 s each on 16 vCPUs (AMD EPYC).", "rev-vdW-DF2 relaxation of a slab in our DFT code (64 atoms): 82 s on 16 vCPUs (Intel Xeon).", "rev-vdW-DF2 single point on a slab in our DFT code, with a search for lower electronic states, 3 runs (64 to 75 atoms): 138 to 294 s each on 16 vCPUs (Intel Xeon).", "r²SCAN+rVV10 single point on a slab in our DFT code, with a search for lower electronic states, 2 runs (64 to 75 atoms): 241 to 301 s each on 16 vCPUs (AMD EPYC).", "optB88-vdW single point on a slab in our DFT code, with a search for lower electronic states, 2 runs (64 to 75 atoms): 277 to 500 s each on 16 vCPUs (Intel Xeon).", "RPBE single point on a slab in our DFT code, with a search for lower electronic states, 2 runs (64 to 75 atoms): 120 to 124 s each on 16 vCPUs (AMD EPYC).", "searches for saddles and their ends with a learned potential, and not DFT (75 atoms): 14 s on one shared H100.", "rev-vdW-DF2 force constants of an adsorbate by finite differences in our DFT code, 2 runs (75 atoms): 587 to 1,170 s each on 16 vCPUs (AMD EPYC)."]}